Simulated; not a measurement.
{"formula": "MgCr2Pd9", "space_group": "P4/mmm", "property": "magnetic ground state among collinear orders", "method": {"name": "r²SCAN", "program": "dft", "known_error": "On metals of V to Ni other than oxides and halides in our tests, it told rightly whether a magnet has a net moment or is an antiferromagnet in 82 of 96, made strong magnets' net moments 14% too large on average, and gave moments to 13 of 22 that have no magnetic order. Its competing phases and elements may have used any of our builds. Put on one zero, their energies agreed within 0.13 meV per atom in nine of ten, but about one magnetic run in fifty ended in another state."}, "notes": ["The moments are spins alone, and a site's is that within a sphere whose radius is about 0.4 of its atom's shortest bond.", "Plain r²SCAN's moments in the antiferromagnetic metals that we tested were about right where the measured ones are large, but 1 to 2 μB too high where those are about 2 μB or less. Plain r²SCAN also gives moments, small or large, to many metals that have no magnetic order."], "caution": "Some of these results are doubtful; see the notes after them.", "structure": {"cell": {"a": 3.9, "c": 11.746}, "sites": [["Mg", "1a", 0, 0, 0], ["Cr", "2g", 0, 0, 0.3341], ["Pd", "1c", 0.5, 0.5, 0], ["Pd", "2e", 0, 0.5, 0.5], ["Pd", "2h", 0.5, 0.5, 0.3349], ["Pd", "4i", 0, 0.5, 0.1699]], "relaxed_in": "r²SCAN", "starting_structure": "a calculated one from the Alexandria database"}, "values": {"magnetic_order": "antiferromagnetic", "kind_of_order_is_decided_in_this_method": true, "net_moment_μB_per_formula_unit": 0.0, "site_moments_μB": {"Cr": [3.41, -3.41]}, "list_of_orders": [{"order": "the ground state's order (spins opposed in all of the Cr–Cr pairs at 3.87 Å, all at 3.90 Å and none at 7.88 Å)", "energy_meV_per_magnetic_atom": -149}, {"order": "spins opposed in all of the Cr–Cr pairs at 3.87 Å, all at 3.90 Å and all at 7.88 Å", "energy_meV_per_magnetic_atom": -148}, {"order": "spins opposed in none of the Cr–Cr pairs at 3.87 Å, all at 3.90 Å and all at 7.88 Å", "energy_meV_per_magnetic_atom": -56}, {"order": "spins opposed in none of the Cr–Cr pairs at 3.87 Å, all at 3.90 Å and none at 7.88 Å", "energy_meV_per_magnetic_atom": -40}, {"order": "parallel spins", "energy_meV_per_magnetic_atom": 0}]}, "ground_state": {"method": "r²SCAN", "program": "dft", "energy_above_hull_meV_per_atom": 0}, "notes_on_the_results": {"notes": ["By their coarse meshes of k-points, the list's energies can be several meV off.", "Spins are opposed in all of the Cr–Cr pairs at 3.90 Å and in none at 5.51 Å.", "This is the lowest state found from 12 collinear starts. The list's distances and energies, per Cr, are from rougher runs with fewer k-points, on the structure relaxed from parallel spins. With the two compared states relaxed and with the full k-points, this state lies 147 meV per Cr below parallel spins. The list leaves out further states, from −28 up."]}}